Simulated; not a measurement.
{"pair": "Zr–Pb", "atomic_numbers": [40, 82], "series": ["Short-range repulsion between Zr and another atom", "Short-range repulsion between Pb and another atom"], "about": "The energy of two neutral atoms as they're pushed together, over that of the separate atoms in the same method. It sets how an ion scatters and slows in plasma etching, sputtering and implantation. Each value is that of the lowest electronic state found with the nuclei at rest. A real collision can be too fast to stay in that state, and can eject electrons, and in a solid the neighbours change the last few eV.", "method": "All-electron calculations in PySCF, spin-unrestricted, with scalar relativity (spin-free X2C), Gaussian nuclei, density fitting and no spin–orbit coupling. The basis is Dyall's uncontracted all-electron triple-zeta one, to which we added even-tempered diffuse functions, and d and f functions in its gaps. It has no counterpoise correction. Of the functionals, r²SCAN is the main one, and only ωB97M-V has a term for dispersion.", "search": "At each distance r²SCAN searched the spins and the numbers of filled σ, π, δ and φ orbitals, in the like double-zeta basis, with real orbitals and the symmetry C2v. It moved one electron at a time, tried the neighbouring distances' configurations and orbitals, and tried opposite spins on the two atoms. The other methods ranked up to twelve of its configurations within 2 eV of its lowest, in that basis. Its own lowest few and each of theirs were then run in the triple-zeta basis, where each method gives its lowest. They all start from r²SCAN's orbitals, so they can miss a state that it puts higher or lacks, as where Hartree–Fock would part the two spins further, or slide into another of the same symmetry. No solution's stability was tested, so one may be a saddle point, and too high. For each free atom, up to eight within 2 eV were run in every method. A d-block atom was also run from every high-spin filling of its s and d orbitals, and of their hybrids. Under about 100 eV, Hartree–Fock then made a like search of its own for the pair, and gives the lower of its two results. MP2 and CCSD(T) weren't run on that search's states.", "correlated_methods": "CCSD(T) is unrestricted MP2 in the triple-zeta basis, plus the difference between CCSD(T) and MP2 in the double-zeta one, without its highest empty orbitals. For the pair it's the lowest over the configurations that are lowest in r²SCAN, ωB97M-V or MP2. A run with an amplitude over 0.6 has broken down, and isn't counted, for the pair or for an atom. CCSD(T) also needs the same Hartree–Fock determinant in both bases. So under 100 eV it isn't given where a jump in the difference between their MP2 correlation energies suggests otherwise, as at about 0.2% of points. MP2 and CCSD(T) correlate the outer 32 of the 122 electrons, and are given only at distances where a gap still lies between those and the rest. In MP2 tests of four heavy pairs that freeze shallow shells, that raised the repulsion by up to 4% at 20 to 110 eV, and by up to 16% at a few eV.", "formulas": "ZBL, Kr–C and Molière aren't calculations of this pair. They're the general screened Coulomb formulas that simulators of sputtering and implantation use, with the last two on Firsov's screening length, as in SDTrimSP's manual (Mutzke et al., report IPP 2019-02).", "numerical_checks": "A sample of 89 pairs was searched again, about twice as widely. Atoms with open d shells are the hardest to search, and there is one such atom in 39 of those pairs, and two in 14. Of the sample's 1845 distances, the second search was over 0.05 eV lower at 5 (at worst by 0.08 eV, for Mg–La at 2.2 Å, or 4% of its energy of 2.11 eV), and the first at 4 (at worst by 0.12 eV, for Br–Zr at 2 Å, or 7.1% of its energy of -1.67 eV). At 24 test geometries of 12 pairs, a much finer grid, exact integrals on the same density, and dropping fewer nearly dependent functions each moved r²SCAN's repulsion by at most 0.004 eV, and at most 0.7%.", "lab_check": "This sort of pair hasn't been checked against measurements, which we have only for pairs of noble gases. Pairs of noble gases missed our check against 26 curves of 14 pairs, which were fitted to the scattering of fast beams between 1954 and 1974, and mostly come from one review (Leonas, Sov. Phys. Usp. 15, 266 (1973)). At the middles of those curves, from 0.4 to 78 eV, r²SCAN's closest approach is off by a mean 5.4% (the mark was 5%, the signed mean is +3.7% and the worst 13%), CCSD(T)'s by 5.4% and the ZBL formula's by 9.7%. In its changes between pairs, of a mean 0.61 Å, r²SCAN is off by 21% (the mark was a third), with the right sign in 219 of the 222 over 0.1 Å.", "doubts": ["CCSD(T) puts the free Zr atom's configuration that is lowest in r²SCAN 0.7 eV over another. So the two methods' curves end in unlike atoms, and r²SCAN's last few eV are less sure, as are the formulas' errors against them.", "All the methods lack spin–orbit coupling, which is strong in Pb. In rough tests of six pairs with W, Pt, Pb or Bi (smeared r²SCAN without spin, in the double-zeta basis), it raised the repulsion by 8 to 48% at 2 to 5 eV, and moved it by up to 5% near 35 eV, and by at most 0.6% over 200 eV. So the last few eV are probably too low, and the free atom's spin needn't be the real one's.", "Some of these results are doubtful; see the notes after them."], "free_atoms_in_r²SCAN": {"Zr": {"spin": 4, "highest_filled_level_eV": -3.19, "spin_in_other_methods": {"LDA": 2, "ωB97M-V": 2, "Hartree–Fock": 2, "MP2": 2, "CCSD(T)": 2}}, "Pb": {"spin": 2, "highest_filled_level_eV": -4.2}}, "energies_eV": [{"distance_Å": 0.35, "r²SCAN": 11001.9, "LDA": 10973.7, "PBE0": 10995.0, "ωB97M-V": 11001.0, "Hartree–Fock": 11021.4, "ZBL": 11844.0, "Kr–C": 10512.3, "Molière": 12100.7}, {"distance_Å": 0.4, "r²SCAN": 7579.6, "LDA": 7556.2, "PBE0": 7574.0, "ωB97M-V": 7579.1, "Hartree–Fock": 7595.8, "ZBL": 8128.1, "Kr–C": 7135.2, "Molière": 8592.8}, {"distance_Å": 0.45, "r²SCAN": 5305.8, "LDA": 5287.5, "PBE0": 5301.1, "ωB97M-V": 5305.5, "Hartree–Fock": 5316.5, "ZBL": 5737.0, "Kr–C": 4976.0, "Molière": 6228.4}, {"distance_Å": 0.5, "r²SCAN": 3797.7, "LDA": 3782.8, "PBE0": 3794.2, "ωB97M-V": 3797.5, "Hartree–Fock": 3807.0, "MP2": 3798.3, "CCSD(T)": 3800.1, "ZBL": 4142.3, "Kr–C": 3548.7, "Molière": 4583.3}, {"distance_Å": 0.6, "r²SCAN": 2095.9, "LDA": 2084.4, "PBE0": 2093.3, "ωB97M-V": 2095.7, "Hartree–Fock": 2103.8, "MP2": 2096.1, "CCSD(T)": 2097.8, "ZBL": 2276.3, "Kr–C": 1903.2, "Molière": 2563.1}, {"distance_Å": 0.7, "r²SCAN": 1232.6, "LDA": 1223.2, "PBE0": 1230.6, "ωB97M-V": 1232.6, "Hartree–Fock": 1240.3, "MP2": 1233.4, "CCSD(T)": 1235.0, "ZBL": 1318.7, "Kr–C": 1076.3, "Molière": 1477.2}, {"distance_Å": 0.8, "r²SCAN": 741.3, "LDA": 733.8, "PBE0": 739.7, "ωB97M-V": 741.3, "Hartree–Fock": 747.8, "MP2": 741.8, "CCSD(T)": 743.3, "ZBL": 794.7, "Kr–C": 632.2, "Molière": 869.7}, {"distance_Å": 0.9, "r²SCAN": 456.0, "LDA": 450.1, "PBE0": 454.7, "ωB97M-V": 456.0, "Hartree–Fock": 461.3, "MP2": 456.0, "CCSD(T)": 457.3, "ZBL": 494.2, "Kr–C": 381.5, "Molière": 520.2}, {"distance_Å": 1.0, "r²SCAN": 289.5, "LDA": 284.6, "PBE0": 288.4, "ωB97M-V": 289.4, "Hartree–Fock": 294.1, "MP2": 289.1, "CCSD(T)": 290.5, "ZBL": 315.6, "Kr–C": 234.9, "Molière": 315.1}, {"distance_Å": 1.1, "r²SCAN": 189.3, "LDA": 185.1, "PBE0": 188.4, "ωB97M-V": 189.2, "Hartree–Fock": 193.5, "MP2": 188.7, "CCSD(T)": 190.0, "ZBL": 206.3, "Kr–C": 146.7, "Molière": 192.8}, {"distance_Å": 1.2, "r²SCAN": 126.4, "LDA": 122.7, "PBE0": 125.7, "ωB97M-V": 126.4, "Hartree–Fock": 130.6, "MP2": 125.8, "CCSD(T)": 127.1, "ZBL": 137.7, "Kr–C": 92.73, "Molière": 118.9}, {"distance_Å": 1.3, "r²SCAN": 85.56, "LDA": 82.2, "PBE0": 84.89, "ωB97M-V": 85.5, "Hartree–Fock": 89.65, "MP2": 84.86, "CCSD(T)": 86.21, "ZBL": 93.67, "Kr–C": 59.12, "Molière": 73.88}, {"distance_Å": 1.4, "r²SCAN": 58.26, "LDA": 55.19, "PBE0": 57.68, "ωB97M-V": 58.21, "Hartree–Fock": 62.25, "MP2": 57.54, "CCSD(T)": 58.84, "ZBL": 64.82, "Kr–C": 37.96, "Molière": 46.17}, {"distance_Å": 1.5, "r²SCAN": 39.44, "LDA": 36.77, "PBE0": 39.14, "ωB97M-V": 39.69, "Hartree–Fock": 43.3, "MP2": 38.87, "CCSD(T)": 40.01, "ZBL": 45.56, "Kr–C": 24.51, "Molière": 29.0}, {"distance_Å": 1.6, "r²SCAN": 26.34, "LDA": 23.94, "PBE0": 26.13, "ωB97M-V": 26.68, "Hartree–Fock": 30.05, "MP2": 25.82, "CCSD(T)": 26.86, "ZBL": 32.47, "Kr–C": 15.91, "Molière": 18.3}, {"distance_Å": 1.8, "r²SCAN": 11.16, "LDA": 9.067, "PBE0": 11.03, "ωB97M-V": 11.5, "Hartree–Fock": 14.45, "MP2": 10.79, "CCSD(T)": 11.4, "ZBL": 17.1, "Kr–C": 6.783, "Molière": 7.366}, {"distance_Å": 2.0, "r²SCAN": 4.025, "LDA": 1.994, "PBE0": 3.845, "ωB97M-V": 4.138, "Hartree–Fock": 6.873, "MP2": 3.623, "CCSD(T)": 4.14, "ZBL": 9.356, "Kr–C": 2.93, "Molière": 3.003}, {"distance_Å": 2.2, "r²SCAN": 0.513, "LDA": -1.367, "PBE0": 0.311, "ωB97M-V": 0.694, "Hartree–Fock": 2.803, "MP2": -0.201, "CCSD(T)": 0.316, "ZBL": 5.271, "Kr–C": 1.278, "Molière": 1.236}, {"distance_Å": 2.4, "r²SCAN": -1.063, "LDA": -2.758, "PBE0": -1.175, "ωB97M-V": -0.737, "Hartree–Fock": 0.535, "MP2": -1.035, "CCSD(T)": -1.06, "ZBL": 3.035, "Kr–C": 0.562, "Molière": 0.513}, {"distance_Å": 2.6, "r²SCAN": -1.839, "LDA": -3.128, "PBE0": -1.934, "ωB97M-V": -1.456, "Hartree–Fock": -0.578, "MP2": -1.389, "CCSD(T)": -1.561, "ZBL": 1.776, "Kr–C": 0.249, "Molière": 0.215}], "closest_approach": {"about": "The turning point of a head-on collision with that energy in the centre-of-mass frame, by interpolating each method's energies.", "values": [{"energy_eV": 1, "distance_Å": {"r²SCAN": 2.16, "LDA": 2.045, "PBE0": 2.145, "ωB97M-V": 2.173, "Hartree–Fock": 2.347, "MP2": 2.107, "CCSD(T)": 2.146, "ZBL": 2.819, "Kr–C": 2.26, "Molière": 2.248}, "formulas'_errors_in_%_of_r²SCAN's_distance": {"ZBL": 30.5, "Kr–C": 4.6, "Molière": 4.1}, "of_the_methods_but_Hartree–Fock": {"spread_in_%_of_r²SCAN's_distance": 5.9, "against_ZBL": "all stop the atoms closer together"}}, {"energy_eV": 3, "distance_Å": {"r²SCAN": 2.045, "LDA": 1.96, "PBE0": 2.036, "ωB97M-V": 2.05, "Hartree–Fock": 2.187, "MP2": 2.023, "CCSD(T)": 2.045, "ZBL": 2.404, "Kr–C": 1.994, "Molière": 2.0}, "formulas'_errors_in_%_of_r²SCAN's_distance": {"ZBL": 17.6, "Kr–C": -2.5, "Molière": -2.2}, "of_the_methods_but_Hartree–Fock": {"spread_in_%_of_r²SCAN's_distance": 4.4, "against_ZBL": "all stop the atoms closer together"}}, {"energy_eV": 10, "distance_Å": {"r²SCAN": 1.824, "LDA": 1.782, "PBE0": 1.821, "ωB97M-V": 1.831, "Hartree–Fock": 1.901, "MP2": 1.816, "CCSD(T)": 1.829, "ZBL": 1.977, "Kr–C": 1.709, "Molière": 1.732}, "formulas'_errors_in_%_of_r²SCAN's_distance": {"ZBL": 8.4, "Kr–C": -6.3, "Molière": -5.0}, "of_the_methods_but_Hartree–Fock": {"spread_in_%_of_r²SCAN's_distance": 2.7, "against_ZBL": "all stop the atoms closer together"}}, {"energy_eV": 30, "distance_Å": {"r²SCAN": 1.568, "LDA": 1.548, "PBE0": 1.566, "ωB97M-V": 1.571, "Hartree–Fock": 1.6, "MP2": 1.564, "CCSD(T)": 1.573, "ZBL": 1.624, "Kr–C": 1.454, "Molière": 1.493}, "formulas'_errors_in_%_of_r²SCAN's_distance": {"ZBL": 3.6, "Kr–C": -7.3, "Molière": -4.8}, "of_the_methods_but_Hartree–Fock": {"spread_in_%_of_r²SCAN's_distance": 1.6, "against_ZBL": "all stop the atoms closer together"}}, {"energy_eV": 100, "distance_Å": {"r²SCAN": 1.26, "LDA": 1.251, "PBE0": 1.258, "ωB97M-V": 1.26, "Hartree–Fock": 1.271, "MP2": 1.258, "CCSD(T)": 1.262, "ZBL": 1.283, "Kr–C": 1.183, "Molière": 1.236}, "formulas'_errors_in_%_of_r²SCAN's_distance": {"ZBL": 1.8, "Kr–C": -6.1, "Molière": -1.9}, "of_the_methods_but_Hartree–Fock": {"spread_in_%_of_r²SCAN's_distance": 0.8, "against_ZBL": "all stop the atoms closer together"}}, {"energy_eV": 300, "distance_Å": {"r²SCAN": 0.992, "LDA": 0.988, "PBE0": 0.991, "ωB97M-V": 0.992, "Hartree–Fock": 0.995, "MP2": 0.992, "CCSD(T)": 0.993, "ZBL": 1.012, "Kr–C": 0.949, "Molière": 1.01}, "formulas'_errors_in_%_of_r²SCAN's_distance": {"ZBL": 2.0, "Kr–C": -4.3, "Molière": 1.8}, "of_the_methods_but_Hartree–Fock": {"spread_in_%_of_r²SCAN's_distance": 0.4, "against_ZBL": "all stop the atoms closer together"}}, {"energy_eV": 1000, "distance_Å": {"r²SCAN": 0.741, "LDA": 0.739, "PBE0": 0.74, "ωB97M-V": 0.741, "Hartree–Fock": 0.742, "MP2": 0.741, "CCSD(T)": 0.741, "ZBL": 0.754, "Kr–C": 0.713, "Molière": 0.773}, "formulas'_errors_in_%_of_r²SCAN's_distance": {"ZBL": 1.8, "Kr–C": -3.7, "Molière": 4.4}, "of_the_methods_but_Hartree–Fock": {"spread_in_%_of_r²SCAN's_distance": 0.3, "against_ZBL": "all stop the atoms closer together"}}, {"energy_eV": 3000, "distance_Å": {"r²SCAN": 0.538, "LDA": 0.537, "PBE0": 0.538, "ωB97M-V": 0.538, "Hartree–Fock": 0.538, "MP2": 0.538, "CCSD(T)": 0.538, "ZBL": 0.553, "Kr–C": 0.526, "Molière": 0.572}, "formulas'_errors_in_%_of_r²SCAN's_distance": {"ZBL": 2.7, "Kr–C": -2.2, "Molière": 6.4}, "of_the_methods_but_Hartree–Fock": {"spread_in_%_of_r²SCAN's_distance": 0.2, "against_ZBL": "all stop the atoms closer together"}}]}, "momentum_transfer_cross_section": {"about": "The classical scattering integral of 1 − cos θ over the impact area, at that energy in the centre-of-mass frame, by our own quadrature. A calculated curve counts only where it's positive, so the pair's attraction is left out. The nuclear stopping is the energy that the moving atom loses to one at rest, integrated over the impact area, and so is that area times half its loss in a head-on collision. It's for the elements' mean masses, and leaves out electronic stopping.", "values": [{"energy_eV": 100, "area_Å²": {"r²SCAN": 5.77, "LDA": 5.68, "PBE0": 5.75, "ωB97M-V": 5.77, "Hartree–Fock": 5.89, "MP2": 5.75, "CCSD(T)": 5.79, "ZBL": 5.94, "Kr–C": 4.98, "Molière": 5.36}, "formulas'_errors_in_%_of_r²SCAN's_area": {"ZBL": 2.9, "Kr–C": -13.8, "Molière": -7.1}, "nuclear_stopping": {"Zr on Pb": {"energy_in_the_laboratory_eV": 144, "eV_Å²": {"r²SCAN": 353.0, "ZBL": 363.0}}, "Pb on Zr": {"energy_in_the_laboratory_eV": 327, "eV_Å²": {"r²SCAN": 801.0, "ZBL": 825.0}}}}, {"energy_eV": 300, "area_Å²": {"r²SCAN": 3.65, "LDA": 3.62, "PBE0": 3.64, "ωB97M-V": 3.65, "Hartree–Fock": 3.68, "MP2": 3.65, "CCSD(T)": 3.66, "ZBL": 3.76, "Kr–C": 3.28, "Molière": 3.66}, "formulas'_errors_in_%_of_r²SCAN's_area": {"ZBL": 3.0, "Kr–C": -10.0, "Molière": 0.4}, "nuclear_stopping": {"Zr on Pb": {"energy_in_the_laboratory_eV": 432, "eV_Å²": {"r²SCAN": 669.0, "ZBL": 690.0}}, "Pb on Zr": {"energy_in_the_laboratory_eV": 981, "eV_Å²": {"r²SCAN": 1520.0, "ZBL": 1570.0}}}}, {"energy_eV": 1000, "area_Å²": {"r²SCAN": 2.08, "LDA": 2.07, "PBE0": 2.07, "ωB97M-V": 2.08, "Hartree–Fock": 2.08, "MP2": 2.08, "CCSD(T)": 2.08, "ZBL": 2.15, "Kr–C": 1.92, "Molière": 2.23}, "formulas'_errors_in_%_of_r²SCAN's_area": {"ZBL": 3.5, "Kr–C": -7.5, "Molière": 7.4}, "nuclear_stopping": {"Zr on Pb": {"energy_in_the_laboratory_eV": 1440, "eV_Å²": {"r²SCAN": 1270.0, "ZBL": 1310.0}}, "Pb on Zr": {"energy_in_the_laboratory_eV": 3271, "eV_Å²": {"r²SCAN": 2880.0, "ZBL": 2980.0}}}}, {"energy_eV": 3000, "area_Å²": {"r²SCAN": 1.15, "LDA": 1.14, "PBE0": 1.15, "ωB97M-V": 1.15, "Hartree–Fock": 1.15, "MP2": 1.15, "CCSD(T)": 1.15, "ZBL": 1.2, "Kr–C": 1.08, "Molière": 1.28}, "formulas'_errors_in_%_of_r²SCAN's_area": {"ZBL": 4.5, "Kr–C": -5.6, "Molière": 12.0}, "nuclear_stopping": {"Zr on Pb": {"energy_in_the_laboratory_eV": 4321, "eV_Å²": {"r²SCAN": 2100.0, "ZBL": 2200.0}}, "Pb on Zr": {"energy_in_the_laboratory_eV": 9814, "eV_Å²": {"r²SCAN": 4770.0, "ZBL": 4990.0}}}}]}, "electronic_states": {"about": "In r²SCAN. The screening is the energy as a share of the bare nuclei's repulsion. The spin is the excess of electrons with one spin over those with the other, or 2S. Where S² is well over S(S + 1), the determinant mixes several spin states, and its spin needn't be the true ground state's. Other methods' spins are given where their lowest configuration's differs. A dipole is positive if the second atom's end is. The next configuration's energy is over the lowest's, and is given only where one that was run lies within 1 eV. It has to differ in its numbers of σ, π, δ or φ electrons, or of doubly filled orbitals.", "values": [{"distance_Å": 0.35, "screening": 0.0815, "electrons": "42 σ, 48 π, 24 δ, 8 φ", "spin": 0, "S²": 0.19, "highest_filled_level_eV": -2.97, "dipole_D": -3.21, "spin_in_other_methods": {"Hartree–Fock": 2}, "next_configuration_eV": 0.55, "starts_tried": 15}, {"distance_Å": 0.4, "screening": 0.0642, "electrons": "42 σ, 50 π, 23 δ, 7 φ", "spin": 4, "S²": 6.01, "highest_filled_level_eV": -3.22, "dipole_D": -3.88, "spin_in_other_methods": {"LDA": 2, "ωB97M-V": 2}, "next_configuration_eV": 0.02, "starts_tried": 30}, {"distance_Å": 0.45, "screening": 0.0506, "electrons": "43 σ, 50 π, 23 δ, 6 φ", "spin": 6, "S²": 12.0, "highest_filled_level_eV": -3.18, "dipole_D": -1.59, "next_configuration_eV": 0.95, "starts_tried": 31}, {"distance_Å": 0.5, "screening": 0.0402, "electrons": "43 σ, 51 π, 24 δ, 4 φ", "spin": 2, "S²": 2.71, "highest_filled_level_eV": -3.72, "dipole_D": -2.46, "next_configuration_eV": 0.46, "starts_tried": 22}, {"distance_Å": 0.6, "screening": 0.0266, "electrons": "44 σ, 51 π, 23 δ, 4 φ", "spin": 2, "S²": 2.01, "highest_filled_level_eV": -3.98, "dipole_D": -5.02, "next_configuration_eV": 0.24, "starts_tried": 23}, {"distance_Å": 0.7, "screening": 0.0183, "electrons": "44 σ, 52 π, 22 δ, 4 φ", "spin": 2, "S²": 2.01, "highest_filled_level_eV": -4.49, "dipole_D": -5.51, "next_configuration_eV": 0.67, "starts_tried": 22}, {"distance_Å": 0.8, "screening": 0.0126, "electrons": "44 σ, 52 π, 22 δ, 4 φ", "spin": 2, "S²": 2.0, "highest_filled_level_eV": -4.35, "dipole_D": -5.12, "next_configuration_eV": 0.84, "starts_tried": 19}, {"distance_Å": 0.9, "screening": 0.00869, "electrons": "44 σ, 52 π, 22 δ, 4 φ", "spin": 2, "S²": 2.0, "highest_filled_level_eV": -4.32, "dipole_D": -5.26, "next_configuration_eV": 0.82, "starts_tried": 20}, {"distance_Å": 1.0, "screening": 0.00613, "electrons": "44 σ, 52 π, 22 δ, 4 φ", "spin": 2, "S²": 2.0, "highest_filled_level_eV": -4.31, "dipole_D": -5.71, "next_configuration_eV": 0.82, "starts_tried": 20}, {"distance_Å": 1.1, "screening": 0.00441, "electrons": "44 σ, 52 π, 22 δ, 4 φ", "spin": 2, "S²": 2.01, "highest_filled_level_eV": -4.26, "dipole_D": -6.19, "next_configuration_eV": 0.82, "starts_tried": 21}, {"distance_Å": 1.2, "screening": 0.00321, "electrons": "44 σ, 52 π, 22 δ, 4 φ", "spin": 2, "S²": 2.01, "highest_filled_level_eV": -4.18, "dipole_D": -6.44, "next_configuration_eV": 0.81, "starts_tried": 42}, {"distance_Å": 1.3, "screening": 0.00236, "electrons": "44 σ, 52 π, 22 δ, 4 φ", "spin": 2, "S²": 2.01, "highest_filled_level_eV": -4.12, "dipole_D": -6.34, "next_configuration_eV": 0.72, "starts_tried": 40}, {"distance_Å": 1.4, "screening": 0.00173, "electrons": "44 σ, 52 π, 22 δ, 4 φ", "spin": 2, "S²": 2.02, "highest_filled_level_eV": -3.69, "dipole_D": -5.97, "next_configuration_eV": 0.24, "starts_tried": 39}, {"distance_Å": 1.5, "screening": 0.00125, "electrons": "45 σ, 52 π, 21 δ, 4 φ", "spin": 2, "S²": 2.02, "highest_filled_level_eV": -4.25, "dipole_D": -2.7, "next_configuration_eV": 0.31, "starts_tried": 36}, {"distance_Å": 1.6, "screening": 0.000892, "electrons": "45 σ, 52 π, 21 δ, 4 φ", "spin": 2, "S²": 2.02, "highest_filled_level_eV": -4.2, "dipole_D": -2.58, "next_configuration_eV": 0.75, "starts_tried": 27}, {"distance_Å": 1.8, "screening": 0.000425, "electrons": "45 σ, 52 π, 21 δ, 4 φ", "spin": 2, "S²": 2.03, "highest_filled_level_eV": -3.98, "dipole_D": -2.08, "spin_in_other_methods": {"LDA": 0, "ωB97M-V": 0, "MP2": 0, "CCSD(T)": 0}, "next_configuration_eV": 0.68, "starts_tried": 27}, {"distance_Å": 2.0, "screening": 0.00017, "electrons": "45 σ, 52 π, 21 δ, 4 φ", "spin": 2, "S²": 2.06, "highest_filled_level_eV": -3.86, "dipole_D": -1.67, "spin_in_other_methods": {"LDA": 0, "ωB97M-V": 0, "Hartree–Fock": 4}, "next_configuration_eV": 0.03, "starts_tried": 39}, {"distance_Å": 2.2, "screening": 2.39e-05, "electrons": "46 σ, 52 π, 20 δ, 4 φ", "spin": 0, "S²": 0.77, "highest_filled_level_eV": -4.34, "dipole_D": -2.41, "spin_in_other_methods": {"Hartree–Fock": 4, "MP2": 2}, "next_configuration_eV": 0.1, "starts_tried": 38}, {"distance_Å": 2.4, "screening": -5.4e-05, "electrons": "46 σ, 51 π, 21 δ, 4 φ", "spin": 4, "S²": 6.09, "highest_filled_level_eV": -3.74, "dipole_D": -3.26, "spin_in_other_methods": {"LDA": 0, "PBE0": 0, "ωB97M-V": 0, "MP2": 2, "CCSD(T)": 2}, "next_configuration_eV": 0.05, "starts_tried": 49}, {"distance_Å": 2.6, "screening": -0.000101, "electrons": "47 σ, 50 π, 21 δ, 4 φ", "spin": 4, "S²": 6.07, "highest_filled_level_eV": -4.0, "dipole_D": -2.3, "spin_in_other_methods": {"LDA": 0}, "next_configuration_eV": 0.15, "starts_tried": 53}]}, "convergence_with_the_basis": [{"distance_Å": 0.5, "r²SCAN_eV": {"double_zeta": 3825.6, "triple_zeta": 3797.7, "quadruple_zeta": 3790.5}, "triple_over_quadruple_in_%": 0.2}, {"distance_Å": 1.0, "r²SCAN_eV": {"double_zeta": 293.0, "triple_zeta": 289.5, "quadruple_zeta": 288.1}, "triple_over_quadruple_in_%": 0.5}, {"distance_Å": 1.6, "r²SCAN_eV": {"double_zeta": 26.66, "triple_zeta": 26.34, "quadruple_zeta": 26.16}, "triple_over_quadruple_in_%": 0.7}, {"distance_Å": 2.0, "r²SCAN_eV": {"double_zeta": 4.049, "triple_zeta": 4.025, "quadruple_zeta": 3.981}, "triple_over_quadruple_in_%": 1.1}], "against_VASP": {"about": "How close VASP's PAW files can come. These are other runs than those above: r²SCAN without spin and with Fermi smearing of 0.3 eV, for the pair and its atoms, so that both codes treat spin and occupations alike. The values are free energies. VASP had its PBE-made files, a cubic box of 11 Å and the stated cutoff. Its error is against PySCF with all electrons, and includes those of its frozen cores, its overlapping spheres, its cutoff and its box, and that of PySCF's basis. The box's reached 3.5% in tests with Cs, at 3 eV. VASP's error is given as a percentage only where the all-electron repulsion is over 3 eV. A null is a run that didn't converge or finish, as VASP's may not where its spheres overlap far.", "values": [{"distance_Å": 1.1, "all_electrons_eV": 188.8, "VASP_eV": {"Zr_sv and Pb at 400 eV": 95.45, "Zr_sv and Pb_d at 400 eV": 133.2, "Zr_sv_GW and Pb_sv_GW at 900 eV": 203.0}, "error_in_%": {"Zr_sv and Pb at 400 eV": -49.4, "Zr_sv and Pb_d at 400 eV": -29.4, "Zr_sv_GW and Pb_sv_GW at 900 eV": 7.5}}, {"distance_Å": 1.2, "all_electrons_eV": 126.0, "VASP_eV": {"Zr_sv and Pb at 400 eV": 72.14, "Zr_sv and Pb_d at 400 eV": 94.93, "Zr_sv_GW and Pb_sv_GW at 900 eV": 133.1}, "error_in_%": {"Zr_sv and Pb at 400 eV": -42.8, "Zr_sv and Pb_d at 400 eV": -24.7, "Zr_sv_GW and Pb_sv_GW at 900 eV": 5.7}}, {"distance_Å": 1.3, "all_electrons_eV": 85.15, "VASP_eV": {"Zr_sv and Pb at 400 eV": 56.23, "Zr_sv and Pb_d at 400 eV": 68.53, "Zr_sv_GW and Pb_sv_GW at 900 eV": 88.41}, "error_in_%": {"Zr_sv and Pb at 400 eV": -34.0, "Zr_sv and Pb_d at 400 eV": -19.5, "Zr_sv_GW and Pb_sv_GW at 900 eV": 3.8}}, {"distance_Å": 1.4, "all_electrons_eV": 57.73, "VASP_eV": {"Zr_sv and Pb at 400 eV": 44.6, "Zr_sv and Pb_d at 400 eV": 49.4, "Zr_sv_GW and Pb_sv_GW at 900 eV": 59.1}, "error_in_%": {"Zr_sv and Pb at 400 eV": -22.8, "Zr_sv and Pb_d at 400 eV": -14.4, "Zr_sv_GW and Pb_sv_GW at 900 eV": 2.4}}, {"distance_Å": 1.5, "all_electrons_eV": 38.97, "VASP_eV": {"Zr_sv and Pb at 400 eV": 34.72, "Zr_sv and Pb_d at 400 eV": 35.07, "Zr_sv_GW and Pb_sv_GW at 900 eV": 39.45}, "error_in_%": {"Zr_sv and Pb at 400 eV": -10.9, "Zr_sv and Pb_d at 400 eV": -10.0, "Zr_sv_GW and Pb_sv_GW at 900 eV": 1.2}}, {"distance_Å": 1.6, "all_electrons_eV": 25.99, "VASP_eV": {"Zr_sv and Pb at 400 eV": 25.71, "Zr_sv and Pb_d at 400 eV": 24.28, "Zr_sv_GW and Pb_sv_GW at 900 eV": 26.11}, "error_in_%": {"Zr_sv and Pb at 400 eV": -1.1, "Zr_sv and Pb_d at 400 eV": -6.6, "Zr_sv_GW and Pb_sv_GW at 900 eV": 0.5}}, {"distance_Å": 1.8, "all_electrons_eV": 10.67, "VASP_eV": {"Zr_sv and Pb at 400 eV": 11.66, "Zr_sv and Pb_d at 400 eV": 10.49, "Zr_sv_GW and Pb_sv_GW at 900 eV": 10.69}, "error_in_%": {"Zr_sv and Pb at 400 eV": 9.2, "Zr_sv and Pb_d at 400 eV": -1.7, "Zr_sv_GW and Pb_sv_GW at 900 eV": 0.1}}, {"distance_Å": 2.0, "all_electrons_eV": 3.207, "VASP_eV": {"Zr_sv and Pb at 400 eV": 3.717, "Zr_sv and Pb_d at 400 eV": 3.27, "Zr_sv_GW and Pb_sv_GW at 900 eV": 3.232}, "error_in_%": {"Zr_sv and Pb at 400 eV": 15.9, "Zr_sv and Pb_d at 400 eV": 2.0, "Zr_sv_GW and Pb_sv_GW at 900 eV": 0.8}}, {"distance_Å": 2.2, "all_electrons_eV": -0.386, "VASP_eV": {"Zr_sv and Pb at 400 eV": -0.191, "Zr_sv and Pb_d at 400 eV": -0.326, "Zr_sv_GW and Pb_sv_GW at 900 eV": -0.351}}, {"distance_Å": 2.4, "all_electrons_eV": -1.979, "VASP_eV": {"Zr_sv and Pb at 400 eV": -1.903, "Zr_sv and Pb_d at 400 eV": -1.931, "Zr_sv_GW and Pb_sv_GW at 900 eV": -1.941}}]}, "notes_on_the_results": {"doubts": ["At 1.8, 2.6 Å a coupled-cluster amplitude is over 0.25, so one determinant describes the pair poorly, and MP2 and CCSD(T) are less sure there."]}, "run_times": ["a free atom's levels in PySCF, in r²SCAN and then Hartree–Fock, to choose its frozen core, 2 runs (1 atoms): 7 to 9 s each on 16 vCPUs (AMD EPYC).", "all-electron runs of a free atom in PySCF: a search of its configurations in r²SCAN, and then LDA, PBE0, ωB97M-V, Hartree–Fock, MP2 and CCSD(T), 2 runs (1 atoms): 93 to 171 s each on 16 vCPUs (AMD EPYC, Intel Xeon).", "all-electron runs of the pair at each distance in PySCF: a search of its configurations in r²SCAN, and then LDA, PBE0, ωB97M-V, Hartree–Fock, MP2 and CCSD(T) (2 atoms): 22,080 s on 32 vCPUs (Intel Xeon).", "a search of the pair's configurations, in all-electron Hartree–Fock in PySCF (2 atoms): 16,556 s on 32 vCPUs (Intel Xeon).", "all-electron runs of a free atom in PySCF, from each high-spin filling of its s and d orbitals: r²SCAN, LDA, PBE0, ωB97M-V, Hartree–Fock, MP2 and CCSD(T) (1 atoms): 260 s on 16 vCPUs (AMD EPYC).", "all-electron r²SCAN single points without spin in PySCF, of the pair and its atoms (2 atoms): 458 s on 16 vCPUs (AMD EPYC)."]}